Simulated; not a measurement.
{"formula": "TlAgV2O6", "space_group": "C2/c", "property": "Bader charges", "method": {"name": "r²SCAN, with Bader's analysis of the density", "program": "our DFT code", "known_error": "In our tests on over 100 crystals, our DFT code's and VASP's mean charges of an element differed by 0.01 e in the median, and by about 0.3 e at most, in perchlorates, where our DFT code's match a calculation with all the electrons."}, "notes": ["Sites are numbered by element in the order of the structure's list, and are given only where an element's atoms differ by 0.05 e or more.", "A Bader charge is not an oxidation state: in a salt it's usually smaller, and in an alloy it also counts how the atoms share the space.", "Our own script averages the atoms' charges, and gives any maximum of the density on a bond between two like atoms of a non-metal or metalloid to those atoms.", "The values leave out spin–orbit coupling.", "The remaining notes are on the crystal's structure and ground state.", "r²SCAN puts Cu's and Ag's filled d levels too high, so such a compound's gap is typically 0.8 to 1.5 eV too narrow, and can close."], "structure": {"cell": {"a": 10.743, "b": 10.184, "c": 5.839, "beta": 103.48}, "sites": [["Tl", "4e", 0, 0.2142, 0.25], ["Ag", "4e", 0, 0.6063, 0.25], ["V", "8f", 0.2139, 0.0822, 0.7834], ["O", "8f", 0.127, 0.4234, 0.1501], ["O", "8f", 0.1553, 0.0115, 0.0198], ["O", "8f", 0.1628, 0.2339, 0.7308]], "relaxed_in": "r²SCAN", "starting_structure": "a measured one from the Crystallography Open Database"}, "values": {"mean_charges_e": {"Tl": 0.85, "Ag": 0.81, "V": 2.24, "O": -1.02}, "charges_of_unlike_sites_e": {"O1": -0.99, "O2": -1.12, "O3": -0.96}, "mean_basin_volumes_Å3": {"Tl": 27.0, "Ag": 17.7, "V": 7.8, "O": 15.8}}, "ground_state": {"method": "r²SCAN", "program": "our DFT code", "energy_above_hull_meV_per_atom": 0, "magnetic_order": "none"}, "run_times": {"this_property": ["Our DFT code, r²SCAN single point with Bader charges (20 atoms, 144 k-points): 14 s on 16 vCPUs (AMD EPYC)."]}}